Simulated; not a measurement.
{"formula": "CeCmV2O8", "space_group": "I-4m2", "property": "magnetic ground state among collinear orders", "method": {"name": "r²SCAN+U (U = 1 eV on Ce and 1 eV on V)", "program": "dft", "known_error": "On oxides and halides of Ce and uranium we have tested it on only two measured magnets, which are too few to give its error."}, "notes": ["The moments are spins alone, and a site's is that within a sphere whose radius is about 0.4 of its atom's shortest bond.", "A label such as V1 counts that element's sites, in the structure's order.", "The values with spin–orbit coupling rest on a further run, with no atom moved and the spins started along c. All the others leave it out. A small change in Ce's spin doesn't show that the coupling matters little.", "Nearly all the compounds of Cm from which the hull is built are copies of like elements' compounds, so a missing competing phase is likelier than usual.", "The electrons with a U may settle in several states, and this is the lowest that a search found in this cell. The moment on Ce is the spin alone, without the orbital moment, which opposes the spin and is usually larger.", "In our tests on UO₂, CeO₂ and CeF₃, the gap in r²SCAN+U was about 1 to 3 eV too narrow (against the measured gaps in Chen and Kaltsoyannis, J. Phys. Chem. C 126, 11426, 2022; Lukens et al., Chemical Science, 2023; and Itoh et al., Journal of Luminescence, 2009)."], "caution": "Some of these results are doubtful; see the notes after them.", "structure": {"cell": {"a": 7.346, "c": 6.464}, "sites": [["Ce", "2a", 0, 0, 0], ["Cm", "2c", 0, 0.5, 0.25], ["V", "2b", 0, 0, 0.5], ["V", "2d", 0, 0.5, 0.75], ["O", "8i", 0.1809, 0, 0.6673], ["O", "8i", 0.3214, 0, 0.0801]], "relaxed_in": "r²SCAN+U (U = 1 eV on Ce and 1 eV on V)", "starting_structure": "a guess, made by putting other elements into another crystal's structure, with its cell estimated from like compounds, by learned potentials and a fit to DFT's volumes"}, "values": {"magnetic_order": "ferromagnetic", "kind_of_order_is_decided_in_this_method": false, "net_moment_μB_per_formula_unit": 8.0, "magnetisation_T": 0.53, "site_moments_μB": {"Ce": 0.93, "Cm": 6.47, "V1": 0.05}, "with_spin_orbit": {"sizes_of_spin_moments_μB": {"Ce": 0.91, "Cm": 6.28}, "net_spin_moment_μB_per_formula_unit": 7.82}, "without_it_on_the_same_k_points": {"sizes_of_spin_moments_μB": {"Ce": 0.93, "Cm": 6.47}, "net_spin_moment_μB_per_formula_unit": 8.0}, "list_of_orders": [{"order": "parallel spins", "energy_meV_per_magnetic_atom": 0}, {"order": "spins opposed in half of the Cm–Cm pairs at 6.12 Å, all at 6.46 Å and half of the Ce–Cm pairs at 4.01 Å", "energy_meV_per_magnetic_atom": 0.1}, {"order": "spins opposed in half of the Cm–Cm pairs at 6.12 Å, none at 6.46 Å and half of the Ce–Cm pairs at 4.01 Å", "energy_meV_per_magnetic_atom": 0.1}, {"order": "spins opposed in all of the Cm–Cm pairs at 6.12 Å, none at 6.46 Å and half of the Ce–Cm pairs at 4.01 Å", "energy_meV_per_magnetic_atom": 0.3}, {"order": "Ce opposed to Cm (spins opposed in none of the Cm–Cm pairs at 6.12 Å, none at 6.46 Å and all of the Ce–Cm pairs at 4.01 Å)", "energy_meV_per_magnetic_atom": 0.4}]}, "ground_state": {"method": "r²SCAN+U", "program": "dft", "energy_above_hull_meV_per_atom": 2}, "notes_on_the_results": {"notes": ["By their coarse meshes of k-points, the list's energies can be several meV off.", "The lowest orders that were compared lie within 1 meV per magnetic atom of each other, so in this method the crystal would order only below about 10 K, if at all, unless other pairs of spins couple more strongly.", "The magnetic order is undecided, since the lowest states are too close to rank with confidence. One of them has opposed spins and no net moment, and the values are for another.", "This is the lowest state found from seven collinear starts. The list's distances and energies, per Ce or Cm atom, are from rougher runs with fewer k-points, on the structure relaxed from parallel spins. With the full k-points, and relaxed only where that promised a gain, the best other state of short period (spins opposed in half of the Cm–Cm pairs at 6.12 Å, none at 6.46 Å and half of Ce–Cm at 4.01 Å) lies 0.1 meV per Ce or Cm atom higher. An order that turns over less often, as with two layers up and two down, or unevenly, as with one spin in four, lies closer to parallel spins, at +0.1 meV per Ce or Cm atom with the full k-points, but isn't counted as the best other state. The gap depends on the order: in r²SCAN+U and on the same k-points, another state, with opposed spins and no net moment, has a gap that is 0.09 eV wider. The list leaves out further states, from +0.2 up."]}}